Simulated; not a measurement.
{"formula": "CaYbNBr", "space_group": "R3m", "property": "Bader charges", "method": {"name": "r²SCAN, with Bader's analysis of the density", "program": "our DFT code", "known_error": "In our tests on over 100 crystals, our DFT code's and VASP's mean charges of an element differed by 0.01 e in the median, and by about 0.3 e at most, in perchlorates, where our DFT code's match a calculation with all the electrons."}, "notes": ["A Bader charge is not an oxidation state: in a salt it's usually smaller, and in an alloy it also counts how the atoms share the space.", "Our own script averages the atoms' charges, and gives any maximum of the density on a bond between two like atoms of a non-metal or metalloid to those atoms.", "The values leave out spin–orbit coupling.", "The remaining notes are on the crystal's structure and ground state.", "r²SCAN binds trivalent Yb too weakly, by about 0.6 eV for each Yb atom beyond its usual error, and divalent YbCl₂ by 0.4, in our tests against measurement.", "r²SCAN puts ytterbium's filled 4f states too high, so the real gap may be much wider than r²SCAN's."], "values": {"mean_charges_e": {"Ca": 1.42, "Yb": 1.46, "N": -2.01, "Br": -0.86}, "mean_basin_volumes_Å3": {"Ca": 13.2, "Yb": 16.1, "N": 19.2, "Br": 30.9}}, "structure": {"cell": {"a": 3.66, "c": 20.568}, "sites": [["Ca", "3a", 0, 0, 0], ["Yb", "3a", 0, 0, 0.4524], ["N", "3a", 0, 0, 0.7296], ["Br", "3a", 0, 0, 0.2269]], "relaxed_in": "r²SCAN", "starting_structure": "a calculated one from the Open Quantum Materials Database"}, "ground_state": {"method": "r²SCAN", "program": "our DFT code", "energy_above_hull_meV_per_atom": 32, "magnetic_order": "none"}, "notes_on_the_results": {"notes": ["The remaining notes are on the crystal's structure and ground state.", "Spin–orbit coupling takes the ground state's density of states at the Fermi level from 0.00 to 2.32 per eV per atom."]}, "run_times": {"this_property": ["Our DFT code, r²SCAN single point with Bader charges (4 atoms, 500 k-points): 15 s on 4 vCPUs (Intel Xeon)."]}}